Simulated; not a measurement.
{"formula": "Sr2Ag(AsO4)2", "space_group": "C2/m", "property": "phonon spectrum", "method": {"name": "harmonic phonons by finite displacements in r²SCAN", "program": "Our DFT code for the forces and phonopy 4.13 for the dynamical matrices, with our own scripts for the force constants, their interpolation and the sums", "known_error": "In our tests of r²SCAN, 11 of 136 crystals with a measured structure had an imaginary mode, and in 7 crystals whose lowest mode was at 20i to 73i cm⁻¹, VASP's lay within 9 cm⁻¹ of it. Those tests had phonopy's usual interpolation, and not this one, which hasn't been tested against measurement. It's least sure for the softest sound waves, which it can make too stiff or too soft, above all in layers, chains or molecules."}, "notes": ["Its magnetic state has less symmetry than its space group, as has any distortion that comes with it, which can split modes, and where it makes two kinds of one named point, the softer is listed.", "The LO–TO splitting is from Born charges and ε∞ found by perturbation theory in our DFT code with PBEsol+U, on the crystal as relaxed in PBEsol+U, with a U of 5 eV on Ag, so the longitudinal modes and the highest frequency are less sure than the rest.", "The optical frequencies at Γ are without the shift of the longitudinal modes.", "The zone's boundary is listed only where a wave doubles the cell.", "A negative frequency is an imaginary one.", "Wavevectors q are in the reciprocal axes of the conventional cell.", "The remaining notes are on the crystal's structure and ground state.", "r²SCAN can choose the wrong magnetic order, or give one to a crystal that really has none."], "caution": "Some of these results are doubtful; see the notes after them.", "values": {"has_imaginary_modes": null, "highest_frequency_cm-1": 911, "optical_frequencies_at_gamma_cm-1": [58, 64, 87, 93, 105, 111, 120, 128, 154, 158, 161, 161, 186, 189, 192, 241, 250, 253, 331, 345, 360, 375, 390, 390, 405, 428, 476, 484, 732, 734, 792, 804, 836, 843, 864, 887], "highest_longitudinal_frequency_at_gamma_cm-1": 895, "frequencies_at_zone_boundary_cm-1": {"q = (0, 0, 1/2)": [22, 47, 48, 65, 74, 78, 89, 110, 118, 128, 147, 152, 157, 175, 180, 181, 186, 191, 219, 252, 264, 343, 345, 361, 362, 383, 408, 417, 449, 482, 489, 732, 735, 804, 809, 848, 852, 871, 891], "q = (1, 0, 1/2)": [32, 54, 68, 69, 98, 104, 113, 116, 117, 129, 146, 150, 167, 169, 169, 171, 176, 186, 228, 248, 255, 333, 340, 347, 360, 373, 380, 437, 447, 466, 520, 732, 732, 787, 806, 837, 846, 870, 911], "q = (1, 0, 0)": [33, 53, 60, 64, 75, 81, 96, 108, 114, 123, 149, 149, 152, 157, 172, 176, 179, 202, 225, 254, 260, 337, 353, 354, 357, 368, 412, 417, 438, 470, 514, 732, 732, 795, 804, 835, 853, 877, 903], "q = (1/2, 1/2, 0)": [39, 58, 69, 70, 90, 92, 95, 106, 122, 130, 138, 143, 158, 162, 170, 192, 207, 224, 234, 246, 248, 329, 344, 364, 377, 388, 412, 415, 437, 452, 486, 754, 769, 779, 784, 835, 837, 869, 890], "q = (1/2, 1/2, 1/2)": [45, 74, 75, 83, 90, 102, 113, 114, 118, 130, 141, 142, 154, 157, 174, 188, 206, 224, 236, 245, 248, 321, 339, 364, 370, 391, 397, 424, 439, 459, 488, 755, 773, 778, 779, 835, 837, 864, 896]}, "dispersion_cm-1": {"(ζ, 0, 0)": {"ζ = 0": [0, 0, 0, 60, 64, 87, 93, 105, 111, 120, 129, 158, 161, 161, 169, 186, 192, 197, 241, 250, 255, 331, 345, 360, 388, 390, 401, 406, 428, 484, 491, 732, 734, 798, 804, 841, 843, 887, 887], "ζ = 1/2*": [31, 33, 48, 68, 71, 85, 92, 94, 104, 132, 142, 147, 157, 164, 176, 178, 186, 197, 233, 252, 259, 337, 342, 359, 371, 378, 405, 424, 427, 473, 506, 732, 733, 796, 804, 837, 850, 879, 897], "ζ = 1": [33, 53, 60, 64, 75, 81, 96, 108, 114, 123, 149, 149, 152, 157, 172, 176, 179, 202, 225, 254, 260, 337, 353, 354, 357, 368, 412, 417, 438, 470, 514, 732, 732, 795, 804, 835, 853, 877, 903]}, "(0, ζ, 0)": {"ζ = 0": [0, 0, 0, 64, 84, 87, 93, 105, 111, 120, 132, 154, 158, 161, 162, 186, 189, 192, 241, 253, 261, 331, 360, 374, 380, 390, 390, 407, 428, 476, 484, 732, 786, 793, 804, 836, 843, 864, 887], "ζ = 1/6*": [-4, 25, 48, 72, 82, 84, 90, 109, 111, 121, 135, 152, 153, 168, 172, 188, 188, 196, 235, 249, 265, 330, 358, 373, 380, 388, 400, 405, 428, 470, 485, 736, 785, 789, 800, 835, 841, 864, 887], "ζ = 1/2*": [30, 65, 65, 73, 83, 89, 105, 110, 124, 129, 135, 146, 149, 162, 177, 197, 201, 223, 238, 244, 248, 329, 344, 362, 379, 399, 401, 416, 430, 461, 483, 755, 770, 775, 788, 833, 838, 868, 890], "ζ = 1": [33, 53, 60, 64, 75, 81, 96, 108, 114, 123, 149, 149, 152, 157, 172, 176, 179, 202, 225, 254, 260, 337, 353, 354, 357, 368, 412, 417, 438, 470, 514, 732, 732, 795, 804, 835, 853, 877, 903]}, "(0, 0, ζ)": {"ζ = 0": [0, 0, 0, 58, 64, 87, 93, 105, 111, 128, 130, 158, 160, 161, 161, 186, 192, 216, 241, 250, 254, 331, 345, 360, 386, 390, 405, 426, 428, 483, 484, 732, 734, 804, 808, 843, 852, 875, 887], "ζ = 1/12*": [-1, 10, 20, 58, 64, 87, 94, 103, 112, 129, 130, 157, 159, 161, 163, 186, 192, 214, 239, 250, 255, 331, 345, 361, 384, 389, 405, 422, 433, 483, 485, 732, 734, 804, 808, 843, 852, 875, 888], "ζ = 1/4*": [8, 29, 55, 57, 64, 87, 93, 95, 124, 130, 130, 153, 158, 165, 171, 185, 193, 204, 229, 251, 261, 335, 345, 361, 376, 386, 407, 417, 443, 481, 488, 732, 734, 804, 809, 845, 852, 873, 890], "ζ = 1/2": [22, 47, 48, 65, 74, 78, 89, 110, 118, 128, 147, 152, 157, 175, 180, 181, 186, 191, 219, 252, 264, 343, 345, 361, 362, 383, 408, 417, 449, 482, 489, 732, 735, 804, 809, 848, 852, 871, 891]}}, "density_of_states": {"bin_width_cm-1": 50, "percent_of_modes": [3, 14, 14, 13, 7, 3, 5, 9, 6, 4, 1, 0, 0, 0, 3, 6, 6, 5, 1], "percent_imaginary": "<0.1"}, "mean_frequency_cm-1": null, "zero_point_energy_meV_per_atom": null, "vibrational_entropy_J_per_K_mol_atoms": null, "isochoric_heat_capacity_J_per_K_mol_atoms": null}, "structure": {"cell": {"a": 12.043, "b": 5.409, "c": 6.699, "beta": 108.06}, "sites": [["Ag", "2a", 0, 0, 0], ["Sr", "4i", 0.3319, 0, 0.2792], ["As", "4i", 0.3494, 0, 0.7798], ["O", "4i", 0.216, 0, 0.6024], ["O", "4i", 0.4536, 0, 0.6644], ["O", "8j", 0.142, 0.2522, 0.0565]], "relaxed_in": "r²SCAN", "starting_structure": "a calculated one, made by putting other elements into a structure from the Materials Project or the Crystallography Open Database and relaxing it with the learned potential PET-OMat"}, "ground_state": {"method": "r²SCAN", "program": "our DFT code", "energy_above_hull_meV_per_atom": 21, "magnetic_order": "antiferromagnetic"}, "notes_on_the_results": {"notes": ["The force constants are from frozen waves at 8 distinct wavevectors, on a superlattice that is at least 10 Å across. One more wave was calculated, where the interpolation was imaginary. One further wave was calculated apart, and the interpolation doesn't use it.", "For the interpolation, each force constant, apart from the dipoles' part, which is summed by Ewald's method, is shared among its pair's periodic images, with weights that fall as the seventh power of their distance, and the shares are then adjusted to meet Born and Huang's conditions of rotational invariance and zero stress. That leaves the modes at the superlattice's own wavevectors as they were calculated.", "Calculated apart, the lowest mode is 10i cm⁻¹ at q = (1/3, 0, −1/3), where the interpolation gives 8i, and 2 cm⁻¹ at q = (0, 1/4, 0), where the interpolation gives 7.", "It isn't settled whether any mode is imaginary. The lowest calculated mode is 10i cm⁻¹ at q = (1/3, 0, −1/3). That mode's stiffness is within the calculation's noise of zero. It has 30% of its kinetic energy on Sr, 28% on O, 25% on As and 18% on Ag, and moves the atoms mostly along b. O moves furthest.", "The sums over the modes don't count as values, since they need every mode to be real, which is in doubt. With every imaginary mode taken as a real one of the same size, the sums over the zone give a mean frequency of 346 cm⁻¹, a zero-point energy of 64.4 meV per atom, and at 298 K an entropy of 24.1 and a heat capacity of 19.2 J/(K·mol of atoms). The lowest gap in the spectrum runs from 265 to 321 cm⁻¹.", "The forces are those of its calculated antiferromagnetic order at 0 K.", "The dispersion's lines are in the reciprocal axes of the conventional cell, and run from Γ up to the wave that doubles the primitive cell. A point with * is interpolated, which is least sure for the lowest branches, and can make a real mode imaginary, or an imaginary one real. At ζ = 0 the longitudinal modes have their shift for that direction. The moments make some equivalent directions unlike. Each line is only one of those, and its indices don't say which. Here the interpolation may well make the lowest modes too soft.", "The remaining notes are on the crystal's structure and ground state.", "Without a U, the gap in r²SCAN of a compound with moments on an open d shell can be several times too narrow."]}, "run_times": {"this_property": ["Our DFT code, r²SCAN single point, 212 runs (spin-polarised): from 64 s (26 atoms, 192 k-points) to 12 min (156 atoms, 24 k-points) on 16 vCPUs, summing to 13 h.", "Our DFT code, r²SCAN single point, 20 runs (208 atoms, 18 k-points, spin-polarised): 7.1 to 9.1 min each on 32 vCPUs (AMD EPYC), summing to 2.7 h.", "Our DFT code, PBEsol+U single point, 4 runs (26 atoms, spin-polarised): from 10 s (30 k-points) to 29 s (128 k-points) on 16 vCPUs (AMD EPYC), summing to 76 s.", "Our DFT code, PBEsol+U search for the lowest filling of the orbitals (26 atoms, 8 k-points, spin-polarised, light settings): 31 s on 4 vCPUs (AMD EPYC).", "Our DFT code, PBEsol+U relaxation, 2 runs (26 atoms, 60 k-points, spin-polarised): 24 s (2 steps) and 48 s (9 steps) on 16 vCPUs (AMD EPYC).", "Our DFT code, PBEsol+U single point with band energies, 3 runs (26 atoms, 100 k-points, spin-polarised): from 23 s (bands at 15 k-points) to 56 s (bands at 191 k-points) on 16 vCPUs (AMD EPYC), summing to 1.9 min.", "Our DFT code, PBEsol+U DFPT permittivity and Born charges with their ground state (26 atoms, 60 k-points, further k-points of its own for the field's response, spin-polarised): 3.3 min on 16 vCPUs (AMD EPYC).", "phonopy, phonon spectrum and thermal properties from given force constants (13 atoms): 19 s on 4 vCPUs (Intel Xeon).", "phonopy, phonon spectrum and thermal properties from given force constants (13 atoms): 66 s on 1 vCPU (Intel Xeon).", "phonopy, phonon density of states from given force constants (13 atoms): 22 s on 1 vCPU (Intel Xeon).", "phonopy, phonon dispersion from given force constants (13 atoms): 1 s on 1 vCPU (Intel Xeon).", "Together these used 298 vCPU-hours."]}}